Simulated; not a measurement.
{"formula": "V2RhC", "space_group": "P6_3/mmc", "property": "orbital make-up of the electronic states", "method": {"name": "r²SCAN, with Löwdin's projections of the states", "program": "our DFT code", "known_error": "In our tests on 61 crystals, our DFT code and VASP agreed within 0.05 eV on a centre and 1 point on a share nine times in ten, but another choice of orbitals often changes a share by 10 to 60% of itself, and typically moves a centre by 0.1 eV, or by 0.3 for an early metal's d and 0.7 for a metal's p."}, "notes": ["Our DFT code projects the states on free atoms' orbitals, made orthogonal by Löwdin's method, and our own script averages over energy, so counts and shares are approximate.", "A shell's centre is the mean energy of the middle 80% of its filled states, over all its element's atoms, and its marks are the means around their 10% and 90% points. Its count includes its share of the bonds, so a formally empty shell has one too.", "Energies are from the Fermi level, and states are counted down to −12 eV, or −17 for V 3d and C 2p. A shell may have gaps between its marks, so its centre is a mean and needn't be a level. Weight in a distant band can pull a mark far out, and the centre too.", "Densities of states are of both spins, and are converged to about 5%, except beside narrow peaks and in dips. Those at the Fermi level are averaged over about 0.1 eV, so beside a steep edge they take in its tail.", "The rest of the states lies in shells that aren't named, such as most elements' outer s, or in no orbital, as between the atoms. Most metals' empty p shells aren't projected on, so their neighbours' counts and shares take in part of that weight."], "values": {"filled_shells": {"V 3d": {"electrons_per_atom": 3.8, "centre_eV": -2.78, "lower_mark_eV": -6.5, "upper_mark_eV": -0.4}, "Rh 4d": {"electrons_per_atom": 8.2, "centre_eV": -2.98, "lower_mark_eV": -4.6, "upper_mark_eV": -1.1}, "C 2p": {"electrons_per_atom": 3.3, "centre_eV": -4.76, "lower_mark_eV": -6.4, "upper_mark_eV": -3.0}}, "states_at_the_fermi_level_per_eV_per_atom": 0.77, "mean_states_per_eV_per_atom_in_ranges_from_the_fermi_level": {"−1.5 to 0 eV": 0.72, "−0.3 to 0 eV": 0.75, "0 to 0.3 eV": 0.69, "0 to 1.5 eV": 0.88}, "shares_at_the_fermi_level_percent": {"V 3d": 66, "Rh 4d": 22, "C 2p": 2, "the rest": 10}, "states_at_the_fermi_level_per_eV_per_atom_of_its_element": {"V 3d": 1.02, "Rh 4d": 0.68, "C 2p": 0.064}}, "structure": {"cell": {"a": 2.854, "c": 12.879}, "sites": [["V", "4f", "1/3", "2/3", 0.5881], ["Rh", "2c", "1/3", "2/3", 0.25], ["C", "2a", 0, 0, 0]], "relaxed_in": "r²SCAN", "starting_structure": "a calculated one, made by putting other elements into a structure from the Materials Project or the Crystallography Open Database and relaxing it with the learned potential PET-OMat"}, "ground_state": {"method": "r²SCAN", "program": "our DFT code", "energy_above_hull_meV_per_atom": 14, "magnetic_order": "none"}, "notes_on_the_results": {"notes": ["Within 1.5 eV of the Fermi level the density of states, per eV and atom and averaged over about 0.1 eV, is highest (1.33) at +1.30 eV. Within 1.5 eV of the Fermi level it is lowest (0.42) at −0.90 eV."]}, "run_times": {"this_property": ["Our DFT code, r²SCAN single point with density of states (8 atoms, 588 k-points, 3,380-point k-mesh for the density of states): 25 s on 4 vCPUs (AMD EPYC)."]}}